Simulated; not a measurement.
{"formula": "SrLaAgTeSe2", "space_group": "Cmcm", "property": "infrared spectrum", "method": {"name": "r²SCAN+rVV10, from the harmonic vibrations at Γ and the Born charges, with the response to a field in r²SCAN", "program": "dft", "known_error": "In our tests of r²SCAN on 200 measured infrared and Raman lines of 41 crystals, half of the frequencies were within 1.6% and nine in ten within 7%, soft ones worst, but no intensity was compared with a measurement."}, "notes": ["By symmetry, the optical modes are 5Ag + 4B1g + B2g + 5B3g, seen in Raman spectra alone; 6B1u + 6B2u + 4B3u, seen in infrared spectra alone; and 2Au, seen in neither.", "Only a few kinds of bond are examined in naming a mode's motion, so it may also stretch others.", "The lines are at their harmonic, transverse frequencies. Stability away from Γ wasn't calculated. Intensities are areas, averaged over directions and for a mole of the formula as it's written. A relative one has the largest as 100, and is null where symmetry forbids the line. Brackets give the direction of the field that is absorbed. Only the main shares of the kinetic energy are given.", "The values leave out spin–orbit coupling.", "The remaining notes are on the crystal's structure and ground state.", "r²SCAN+rVV10 puts Cu's and Ag's filled d levels too high, so such a compound's gap is typically 0.6 to 1.1 eV too narrow, and can close.", "With spin–orbit coupling a gap in r²SCAN+rVV10 is usually too narrow, so it needn't be nearer the real one than the gap without."], "values": {"infrared_active_lines": 16, "strongest_line_cm-1": 127, "its_intensity_km_per_mol": 446, "total_intensity_km_per_mol": 1168, "highest_polar_longitudinal_frequency_cm-1": 192, "lines": [{"frequency_cm-1": 30, "symmetry": "B1u (∥ c)", "relative_intensity": 1, "raman_active": false, "kinetic_energy": "La 36%, Sr 27%, Se 21%"}, {"frequency_cm-1": 43, "symmetry": "B1g", "relative_intensity": null, "raman_active": true, "kinetic_energy": "Ag 48%, Te 36%"}, {"frequency_cm-1": 50, "symmetry": "Ag", "relative_intensity": null, "raman_active": true, "kinetic_energy": "Ag 44%, Te 27%, Se 16%"}, {"frequency_cm-1": 52, "symmetry": "Au", "relative_intensity": null, "raman_active": false, "kinetic_energy": "La 59%, Se 41%"}, {"frequency_cm-1": 52, "symmetry": "B3g", "relative_intensity": null, "raman_active": true, "kinetic_energy": "Ag 39%, Se 36%, Sr 25%"}, {"frequency_cm-1": 59, "symmetry": "B3u (∥ a)", "relative_intensity": 0, "raman_active": false, "kinetic_energy": "Ag 41%, La 25%, Se 19%"}, {"frequency_cm-1": 67, "symmetry": "B1u (∥ c)", "relative_intensity": 0, "raman_active": false, "kinetic_energy": "Ag 48%, Te 22%, Se 19%"}, {"frequency_cm-1": 76, "symmetry": "B2u (∥ b)", "relative_intensity": 2, "raman_active": false, "kinetic_energy": "Ag 39%, Se 28%, La 25%"}, {"frequency_cm-1": 79, "symmetry": "B3g", "relative_intensity": null, "raman_active": true, "kinetic_energy": "Sr 55%, Ag 35%"}, {"frequency_cm-1": 86, "symmetry": "B1g", "relative_intensity": null, "raman_active": true, "kinetic_energy": "Sr 57%, Se 22%, Ag 21%"}, {"frequency_cm-1": 93, "symmetry": "B3u (∥ a)", "relative_intensity": 0, "raman_active": false, "kinetic_energy": "Sr 64%, La 23%"}, {"frequency_cm-1": 98, "symmetry": "B1u (∥ c)", "relative_intensity": 20, "raman_active": false, "kinetic_energy": "Sr 55%, Se 27%"}, {"frequency_cm-1": 103, "symmetry": "Ag", "relative_intensity": null, "raman_active": true, "kinetic_energy": "Sr 68%, Ag 16%"}, {"frequency_cm-1": 103, "symmetry": "B3g", "relative_intensity": null, "raman_active": true, "kinetic_energy": "Te 93%"}, {"frequency_cm-1": 111, "symmetry": "B2u (∥ b)", "relative_intensity": 29, "raman_active": false, "kinetic_energy": "Sr 66%, Se 24%"}, {"frequency_cm-1": 113, "symmetry": "B2u (∥ b)", "relative_intensity": 0, "raman_active": false, "kinetic_energy": "La 72%"}, {"frequency_cm-1": 117, "symmetry": "B2g", "relative_intensity": null, "raman_active": true, "kinetic_energy": "Se 100%"}, {"frequency_cm-1": 120, "symmetry": "Au", "relative_intensity": null, "raman_active": false, "kinetic_energy": "Se 59%, La 41%"}, {"frequency_cm-1": 120, "symmetry": "B1u (∥ c)", "relative_intensity": 45, "raman_active": false, "kinetic_energy": "La 61%, Te 33%"}, {"frequency_cm-1": 126, "symmetry": "B1g", "relative_intensity": null, "raman_active": true, "kinetic_energy": "Se 77%, Sr 22%"}, {"frequency_cm-1": 127, "symmetry": "B3u (∥ a)", "relative_intensity": 100, "raman_active": false, "kinetic_energy": "Se 53%, La 30%, Sr 17%"}, {"frequency_cm-1": 131, "symmetry": "B1g", "relative_intensity": null, "raman_active": true, "kinetic_energy": "Te 63%, Ag 30%", "motion": "stretches Ag–Te"}, {"frequency_cm-1": 131, "symmetry": "B3u (∥ a)", "relative_intensity": 6, "raman_active": false, "kinetic_energy": "Te 64%, Ag 30%", "motion": "stretches Ag–Te"}, {"frequency_cm-1": 135, "symmetry": "Ag", "relative_intensity": null, "raman_active": true, "kinetic_energy": "Te 60%, Sr 18%"}, {"frequency_cm-1": 136, "symmetry": "B1u (∥ c)", "relative_intensity": 18, "raman_active": false, "kinetic_energy": "Se 49%, La 32%"}, {"frequency_cm-1": 137, "symmetry": "B2u (∥ b)", "relative_intensity": 21, "raman_active": false, "kinetic_energy": "Te 61%"}, {"frequency_cm-1": 146, "symmetry": "B3g", "relative_intensity": null, "raman_active": true, "kinetic_energy": "Se 79%, Sr 15%"}, {"frequency_cm-1": 151, "symmetry": "Ag", "relative_intensity": null, "raman_active": true, "kinetic_energy": "Se 86%"}, {"frequency_cm-1": 163, "symmetry": "Ag", "relative_intensity": null, "raman_active": true, "kinetic_energy": "Se 72%, Ag 27%", "motion": "stretches Ag–Se"}, {"frequency_cm-1": 163, "symmetry": "B3g", "relative_intensity": null, "raman_active": true, "kinetic_energy": "Se 70%, Ag 26%", "motion": "stretches Ag–Se"}, {"frequency_cm-1": 164, "symmetry": "B1u (∥ c)", "relative_intensity": 0, "raman_active": false, "kinetic_energy": "Se 54%, La 25%, Ag 20%", "motion": "stretches Ag–Se"}, {"frequency_cm-1": 169, "symmetry": "B2u (∥ b)", "relative_intensity": 12, "raman_active": false, "kinetic_energy": "Se 51%, Ag 24%, La 20%", "motion": "stretches Ag–Se"}, {"frequency_cm-1": 174, "symmetry": "B2u (∥ b)", "relative_intensity": 6, "raman_active": false, "kinetic_energy": "Se 48%, La 45%"}]}, "structure": {"cell": {"a": 4.311, "b": 14.296, "c": 11.625}, "sites": [["Ag", "4c", 0, 0.4795, 0.25], ["Sr", "4c", 0, 0.7777, 0.25], ["La", "4a", 0, 0, 0], ["Te", "4c", 0, 0.1026, 0.25], ["Se", "8f", 0, 0.3639, 0.0729]], "relaxed_in": "r²SCAN+rVV10", "starting_structure": "a calculated one from the Open Quantum Materials Database"}, "ground_state": {"method": "r²SCAN+rVV10", "program": "dft", "energy_above_hull_meV_per_atom": 76, "magnetic_order": "none"}, "notes_on_the_results": {"notes": ["The Born charges, as means over directions and each element's atoms, are 0.52 for Ag, 2.80 for Sr, 3.76 for La, −2.24 for Te and −2.42 for Se. A line's dipole needn't follow from the mean Born charges, since their principal values run from 2.21 to 3.34 for Sr, from 2.31 to 4.50 for La and from −2.93 to −1.71 for Se."]}, "run_times": {"this_property": ["r²SCAN+rVV10 finite-difference Γ-point phonons with their ground state (12 atoms, 81 k-points): 3.4 min on 16 vCPUs (Intel Xeon).", "r²SCAN DFPT permittivity and Born charges with their ground state (12 atoms, 81 k-points, further k-points of its own for the field's response): 59 s on 16 vCPUs (Intel Xeon).", "Together these used 71 vCPU-minutes."]}}